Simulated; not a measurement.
{"formula": "YRhGe2", "space_group": "Immm", "property": "Seebeck coefficient against doping and temperature", "of": {"carriers": "electrons"}, "method": {"name": "Boltzmann equation at a constant relaxation time, on HSE06's bands with spin–orbit coupling, as our own script fitted them to its levels and r²SCAN's", "program": "The DFT code and BoltzTraP2 26.3.1", "known_error": "In our tests on five undoped semimetals at 300 K, it had the wrong sign in two, and missed the measured coefficients by 8 to 79 μV/K, while it gave another, Fe₂VAl, a false gap of about 1 eV. In later tests with the DFT code on ScAs and WSi₂, whose bands overlap by over 1 eV, it had the right signs, and missed their small coefficients by up to 7 μV/K. Our only test on a doped crystal whose bands overlap by over 0.1 eV in r²SCAN was Cu₃SbSe₄, which is really a semiconductor, and there it missed measured coefficients by up to 370 μV/K."}, "notes": ["Each mass is that of one parabolic band with as many electrons and the same conductivity or Seebeck coefficient. Those are of the electrons alone, and count the undoped crystal's own among them. The Seebeck mass is null where no such band was found.", "The values without an axis are for grains of all orientations side by side.", "While one sign of carrier conducts, the coefficient depends on how the relaxation time changes with energy, and not on its length. The second set of values has scattering in proportion to the density of states, which in doped crystals missed measurements by more, nearly always falling short, and sometimes had the wrong sign. Among undoped semimetals it had the measured sign in CoSi, NbP, NbAs, TaAs and ScAs, but on r²SCAN's bands not in Fe₂VAl.", "Doping only moves the Fermi level in the static crystal's bands, which is crude at 10²¹ per cm³. Phonon drag and polarons are left out, and whether the crystal can be so doped or so heated isn't calculated."], "caution": "Some of these results are doubtful; see the notes after them.", "structure": {"cell": {"a": 4.271, "b": 8.854, "c": 15.916}, "sites": [["Y", "4g", 0, 0.2364, 0], ["Y", "4i", 0, 0, 0.206], ["Rh", "8l", 0, 0.2481, 0.3534], ["Ge", "4i", 0, 0, 0.4214], ["Ge", "4j", 0.5, 0, 0.0773], ["Ge", "8l", 0, 0.3464, 0.1983]], "relaxed_in": "r²SCAN", "starting_structure": "a calculated one from the Open Quantum Materials Database"}, "values": {"seebeck_coefficient_microvolt_per_K": null}, "ground_state": {"method": "r²SCAN", "program": "dft", "energy_above_hull_meV_per_atom": 0, "magnetic_order": "none"}, "notes_on_the_results": {"notes": ["The interpolation misses further points by about 13 meV, which is more than our check allows. So the figures are only a guide, and aren't counted as this crystal's values.", "The bands are r²SCAN's, corrected by a fit to HSE06's own levels at 48 k-points. Near the edges the fit misses a point that is left out of it by about 16 meV, on average.", "The bands have an overlap of 2.12 eV, against an overlap of 1.77 eV in r²SCAN with spin–orbit coupling. A narrow gap or an overlap can change much with the method, and these results with it. HSE06 was made self-consistent on a thin k-mesh, which can widen a narrow gap by about 0.05 eV.", "Within 0.3 eV of their bottom, the conduction bands have minima at a point near k = (0.48, 0.19, 0) (4 valleys). Here k is in the reciprocal axes of the conventional cell. Valleys with a barrier of under 15 meV between them count as one.", "BoltzTraP2 interpolated the bands from 708 k-points that symmetry leaves distinct, and misses further points in and around the overlap by about 13 meV.", "If the real crystal has a gap, even HSE06 may leave it too narrow or closed, since the structure was relaxed without one, which can move the bonds that set it.", "The undoped crystal's own electrons and holes change the coefficient by 10 μV/K or more up to 10²¹ per cm³ at 300 K, up to 10²¹ at 600 K and up to 10²¹ at 900 K, and the second set's often at heavier doping and lower temperature too. Those values hang on the overlap, and on giving electrons and holes the same relaxation time.", "The undoped values hang on the overlap, and the coefficient above all on the assumption that electrons and holes have the same relaxation time.", "The highest power factor is sought among the dopings of 10¹⁷ to 10²¹ per cm³ that give the coefficient the carriers' own sign, and leave the Fermi level within 0.5 eV of the overlap. At 600 and 900 K it is still rising at one of those limits. At 300, 600 and 900 K its coefficient is under 100 μV/K in size, so the carriers' own conduction of heat would leave a poor thermoelectric.", "The remaining notes are on the crystal's structure and ground state.", "Learned potentials relaxed some other structures of this formula and put them higher, and DFT didn't calculate them, so one may still be lower."]}, "run_times": {"this_property": ["r²SCAN+SOC single point with band energies, 15 runs (16 atoms, 192 k-points): from 31 s (bands at 6 k-points) to 1.7 min (bands at 65 k-points) on 16 vCPUs (AMD EPYC), summing to 17 min.", "Gaussian-process model of a hybrid's correction to the bands, 4 runs: 1 to 2 s each on 4 vCPUs (AMD EPYC), summing to 7 s.", "HSE06+SOC single point with band energies, 7 runs (16 atoms, 16 k-points, bands at 6 k-points, light settings): 72 s to 2.0 min each on 32 vCPUs (AMD EPYC), summing to 10 min.", "BoltzTraP2, band interpolation and Boltzmann transport (16 atoms, 21 bands, 708 irreducible k-points): 23 s on 4 vCPUs (AMD EPYC).", "BoltzTraP2, band interpolation and search for valleys (16 atoms, 21 bands, 708 irreducible k-points): 14 s on 4 vCPUs (AMD EPYC).", "Together these used 9.8 vCPU-hours."]}}